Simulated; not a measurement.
{"formula": "InN", "space_group": "P6_3mc", "property": "a dopant's or impurity's charge states, levels and formation energy", "of": {"defect": "interstitial Li"}, "series": ["Guests between the atoms in InN (P6_3mc)", "Li between the atoms in different crystals"], "results": {"r²SCAN": {"method": {"name": "r²SCAN supercell at one k-point, searched from several starting structures in PBEsol, corrected for its size, and set against HSE06's band edges, with the energies of the states that are stable or nearly so from a larger supercell of 140 atoms at four k-points", "program": "VASP 6.6.1 for the supercells and the alignment of the band edges, and our DFT code for the host's permittivities, gap in HSE06 and competing phases, with our own scripts for the search, the relaxations and the size correction", "known_error": "As it's run here, against 10 measured levels of interstitials (all in Si or Ge), this method was 0.08 eV off on average, or 7% of the gap (18% at worst), where guessing mid-gap is 27% off. Any that it didn't find in the gap (2) count as at its edge. That passed our mark. For impurities of all sorts it missed our pass mark in Ge, since it lacked over a fifth of the levels and it often mistook the change from one guest to another: 29 levels were 24% of the gap off on average, and mostly too high. The tests of the method as it's run here weren't blind: the calculation, and our rules for which values count, were refined after results on those cases had been seen, though nothing was fitted to them. Formation energies were checked only for 8 interstitial 3d metals in Si, and were 0.43 eV (16%) from measured ones on average, and mostly too low.", "formation_energies": "They are VASP's, all lowered by 0.03 eV, which is our DFT code's difference from it on single points at a charge of +1, each with its own elements. That is because VASP's PAW files here are lighter."}, "values": {"host_band_gap_in_HSE06_eV": 0.68, "stable_charges": [1, 0], "transition_levels": [{"charges": "+1/0", "rests_on": "a hydrogen-like model with r²SCAN's band mass", "above_valence_band_eV": 0.67, "below_conduction_band_eV": 0.01, "kind": "shallow donor"}], "formation_energy_with_fermi_level_at_valence_band_top_eV": {"+1": -0.8, "0": -0.13}, "formation_energy_with_fermi_level_in_mid_gap_eV": -0.46, "growth_for_these_energies": {"chemical_potentials_from_elements_at_0_K_eV": {"Li": -0.88}, "in_equilibrium_with": ["elemental In", "solid LiInN (structure from our own calculations)"]}}, "bader_charges": {"method": "Bader's partition of r²SCAN's density in our DFT code, on VASP's structures and spins, in units of e. They are usually much smaller than formal charges.", "by_the_cell's_charge": {"+1": {"guest": 0.86, "nearest_neighbours": [{"element": "N", "count": 3, "mean_charge": -1.62, "in_the_perfect_crystal": -1.55}]}}}, "second_code": {"method": "Our DFT code repeated the stable states in r²SCAN as single points on VASP's structures and spins, with its own PAW files and its own energies of the elements. It then searched each for a lower electronic state, with the spin free and the atoms held. The structures, the band edges, any change in a larger supercell and any hydrogen-like estimate are taken from the first calculation, so those aren't checked.", "formation_energy_from_the_elements_in_mid_gap": {"VASP_eV": -1.31, "dft_eV": -1.34, "difference_as_percent": -2.0}, "search_by_charge": {"+1": "It found no state more than 0.05 eV lower."}}}, "HSE06": {"method": {"name": "HSE06 supercell at one k-point, with the atoms relaxed from where r²SCAN left them after a search in PBEsol, and corrected for its size, with r²SCAN's changes of energy in a larger supercell of 140 atoms at four k-points", "program": "Our DFT code, after the semilocal runs in VASP 6.6.1, with our own scripts for the search, the relaxations and the size correction", "known_error": "As it's run here, against 9 measured levels of interstitials (all in Si or Ge), this method was 0.13 eV off on average, or 12% of the gap (28% at worst), where guessing mid-gap is 26% off. Any that it didn't find in the gap (2) count as at its edge. That missed our pass mark, since it lacked over a fifth of the levels. It gave no value for 1 more. For impurities of all sorts it missed our pass mark in Ge, since it lacked over a fifth of the levels and it often mistook the change from one guest to another: 30 levels were 24% of the gap off on average, and mostly too high. The tests of the method as it's run here weren't blind: the calculation, and our rules for which values count, were refined after results on those cases had been seen, though nothing was fitted to them."}, "values": {"host_band_gap_eV": 0.68, "stable_charges": [1, 0], "transition_levels": [{"charges": "+1/0", "rests_on": "a hydrogen-like model with r²SCAN's band mass", "above_valence_band_eV": 0.68, "below_conduction_band_eV": 0.0, "kind": "shallow donor"}]}}, "DD-RSH-CAM": {"method": {"name": "DD-RSH-CAM supercell at one k-point, with the atoms relaxed from where r²SCAN left them after a search in PBEsol, and corrected for its size, with r²SCAN's changes of energy in a larger supercell of 140 atoms at four k-points", "program": "Our DFT code, after the semilocal runs in VASP 6.6.1, with our own scripts for the search, the relaxations and the size correction", "known_error": "As it's run here, against 9 measured levels of interstitials (all in Si or Ge), this method was 0.23 eV off on average, or 20% of the gap (54% at worst), and mostly too high, where guessing mid-gap is 26% off. Any that it didn't find in the gap (2) count as at its edge. That missed our pass mark, since it lacked over a fifth of the levels. It gave no value for 1 more. For impurities of all sorts it missed our pass mark in Ge, since it lacked over a fifth of the levels and it often mistook the change from one guest to another: 30 levels were 23% of the gap off on average, and mostly too high. The tests of the method as it's run here weren't blind: the calculation, and our rules for which values count, were refined after results on those cases had been seen, though nothing was fitted to them."}, "values": {"host_band_gap_eV": 0.68, "stable_charges": [1, 0], "transition_levels": [{"charges": "+1/0", "rests_on": "a hydrogen-like model with r²SCAN's band mass", "above_valence_band_eV": 0.68, "below_conduction_band_eV": 0.0, "kind": "shallow donor"}]}}}, "agreement": "The functionals r²SCAN, HSE06 and DD-RSH-CAM agree that this defect can turn positive (a donor level), and that it is stable at a charge of +1 and 0. A level counts here however deep it is, and needn't dope the crystal. The one level that can be compared is (+1/0): r²SCAN, HSE06 and DD-RSH-CAM make it shallow by the same hydrogen-like model, and differ by 1% of the gap. These results aren't independent: the hybrids start from r²SCAN's structures and spins, or from each other's, and try no other charge, and r²SCAN takes HSE06's band edges.", "formation_energy_from_the_elements_in_mid_gap": {"about": "The guest comes from its element at 0 K, and any atom that it replaces returns to its own, so no compound limits their chemical potentials. The Fermi level is in the middle of HSE06's gap, and each method has its own lowest charge there. The elements have r²SCAN's structures and magnetic orders in each method, but for weak moments and moves worth under 0.05 eV, and any change that r²SCAN found in a larger supercell is added in each. Unless it's noted otherwise, the r²SCAN and rev-vdW-DF2 values are VASP's, shifted by our DFT code's difference from it on single points in r²SCAN. The HSE06 value comes from the same code and supercells as its levels, with no dispersion forces. The rev-vdW-DF2 value comes from single points in VASP on r²SCAN's structures and spins, at each charge within 0.5 eV of the lowest in r²SCAN. HSE06's and rev-vdW-DF2's formation energies haven't been checked against measurements.", "r²SCAN": {"program": "VASP, shifted towards our DFT code", "charge": 1, "energy_eV": -1.34}, "HSE06": {"program": "our DFT code", "charge": 1, "energy_eV": -1.28, "by_charge_with_fermi_level_at_valence_band_top_eV": {"+1": -1.61}}, "rev-vdW-DF2": {"program": "VASP, shifted towards our DFT code", "charge": 1, "energy_eV": -1.29}, "agreement": {"on_the_sign": "they agree", "spread_eV": 0.06, "spread_as_percent_of_the_mean_size": 5}}, "explaining_quantities": {"about": "These are for the first supercell, and the charges that came out stable, except those whose energy is only an estimate. Each functional relaxes from the last one's structure, and stops once it's predicted to gain under 8 meV more (16 in r²SCAN, after its first step), so distances may be a few hundredths of an Å off its own minimum, or still the last one's. One k-point can split bonds that should be equal, by as much as 6% for a soft centre in a narrow gap, and so a splitting of that size doesn't show a real distortion. A guest's move off its site may be false too. Orbitals are Kohn–Sham ones at the supercell's one k-point, which misses the band edges, and count from that functional's own valence-band top with no correction for the cell's charge, so they aren't transition levels. The nearest atoms needn't all be bonded.", "host_band_edges_on_r²SCAN's_structure_with_the_mean_potentials_aligned": {"r²SCAN": {"valence_band_top_eV": 0.0, "conduction_band_bottom_eV": 0.08}, "HSE06": {"valence_band_top_eV": -0.49, "conduction_band_bottom_eV": 0.19}}, "host_static_permittivity_in_HSE06_principal_values": [12.0, 12.0, 13.5], "r²SCAN": {"moments_and_shares": "within VASP's atomic spheres", "by_charge": {"+1": {"nearest_atoms_Å": {"N": [2.04, 2.05, 2.06], "In": [2.57]}, "largest_move_of_a_host_atom_Å": 0.13, "the_cell's_moment_μB": 0, "highest_filled_orbital": {"eV": -0.16, "percent_on_the_guest": 0}, "lowest_empty_orbital": {"eV": 1.32, "percent_on_the_guest": 0}}}}, "HSE06": {"moments_and_shares": "Hirshfeld's and Voronoi's, in our DFT code", "by_charge": {"+1": {"no_atom_moved_in_this_functional": true, "nearest_atoms_Å": {"N": [2.04, 2.05, 2.06], "In": [2.56]}, "largest_move_of_a_host_atom_Å": 0.13, "the_cell's_moment_μB": 0, "highest_filled_orbital": {"eV": -0.22, "percent_on_the_guest": 0}, "lowest_empty_orbital": {"eV": 1.93, "percent_on_the_guest": 1}}}}, "DD-RSH-CAM": {"moments_and_shares": "Hirshfeld's and Voronoi's, in our DFT code", "by_charge": {"+1": {"no_atom_moved_in_this_functional": true, "nearest_atoms_Å": {"N": [2.04, 2.05, 2.06], "In": [2.56]}, "largest_move_of_a_host_atom_Å": 0.13, "the_cell's_moment_μB": 0, "highest_filled_orbital": {"eV": -0.24, "percent_on_the_guest": 0}, "lowest_empty_orbital": {"eV": 2.1, "percent_on_the_guest": 1}}}}}, "structure": {"host": {"relaxed_in": "r²SCAN", "relaxed_by": "our DFT code", "cell": {"a": 3.547, "c": 5.722}, "sites": [["In", "2b", "1/3", "2/3", 0], ["N", "2b", "1/3", "2/3", 0.3794]], "starting_structure": "a measured one from the Crystallography Open Database"}, "defect_in_r²SCAN": {"supercell_vectors_Å": [[10.642, 0.0, 0.0], [5.321, 9.217, 0.0], [0.0, 0.0, 11.444]], "the_16_nearest_atoms_from_the_guest_by_charge_Å": {"+1": [["N", -1.69, -0.97, 0.61], ["N", 1.7, -0.96, 0.61], ["N", 0.01, 1.96, 0.61], ["In", 0.01, -2.14, 1.42], ["In", -1.85, 1.08, 1.42], ["In", 1.86, 1.08, 1.42], ["In", -1.82, -1.04, -1.61], ["In", 1.85, -1.04, -1.6], ["In", 0.02, 2.13, -1.6], ["N", 0.01, -2.02, -2.2], ["N", -1.75, 1.03, -2.2], ["N", 1.78, 1.04, -2.21], ["N", 0.01, -2.04, 3.55], ["N", -1.77, 1.04, 3.55], ["N", 1.8, 1.05, 3.56], ["N", 0.01, -4.11, 0.63]]}}}, "notes": {"on all the methods": ["Charges from +1 to −1 were calculated, in a supercell of 72 atoms whose images lie 10.6 Å apart. There, at one mean-value k-point, away from Γ, VASP relaxed 33 defect structures with PBEsol, and then, with r²SCAN, the best at each charge that the defect held. A relaxation stops, often at its first step in the second functional, once it is predicted to gain under 4 meV more in the first or 8 meV in the second (16 after its first step), and that gain is counted. One that runs out of steps may have up to 50 meV left. The size correction (after Kumagai and Oba) uses a static permittivity of 12.0 to 13.5 by axis, from our DFT code's perturbation theory with HSE06. That permittivity may not be converged. Of the structures in PBEsol, 24 began from random places, at a charge of +1. An earlier best structure at each such charge was also relaxed further in PBEsol, towards a tolerance of 0.2 meV. Where PBEsol left other forms near the best there, the lowest few were relaxed in r²SCAN too. That stage found no clearly lower state that is counted.", "At a charge of +1, it has 3 N at 2.05 Å.", "Only its likeliest places and some random ones were calculated, so a lower one may have been missed.", "A guest that takes a host atom's site, and leaves that atom between the others, can count as this defect too, but the search often misses such forms. The values aren't compared with those of the two as separate defects, which may cost less.", "With so narrow a gap in r²SCAN the bands are far from parabolic, so the band mass is rough, and so is a shallow level's depth.", "Only the nearest neighbours are listed, so longer bonds may be left out.", "Every value leaves out spin–orbit coupling.", "The host was relaxed with its symmetry kept. On a coarser k-mesh that both codes took, VASP's gap with the supercell's PAW files differs from our DFT code's in HSE06 by −0.010 eV (−1.4%), and in DD-RSH-CAM by +0.002 eV (+0.3%).", "DD-RSH-CAM's share of exact exchange comes from the electronic permittivity in HSE06, since r²SCAN nearly closes the gap, and wasn't made self-consistent. Fitted to the screening in the random-phase approximation on r²SCAN's bands, its inverse range is 1.35 Å⁻¹.", "The search can still miss a lower structure. In 91 settled defects of a random sample, twelve further random starting structures at each charge that they held lowered the least energy at some Fermi level by over 0.1 eV in 11, in r²SCAN's first supercell. The median of those falls was 0.4 eV (17% of the gap), and the largest 1.9 eV. Counting unstable charges too, 27 of 424 states fell by over 0.1 eV. This record's search had one more round than was tested there, and how often that still misses a structure wasn't measured.", "To scale any error here, 0.1 eV is 15% of this crystal's gap in HSE06. The tests and other runs of ours that the methods' notes cite mostly used earlier builds of the programs."], "on r²SCAN": ["Its formation energy is below zero at every Fermi level, so either the crystal takes up this defect in bulk, or a competing phase that would limit it isn't listed.", "Aligned by the mean electrostatic potential, HSE06's valence-band top lies 0.49 eV below r²SCAN's, and its conduction-band bottom 0.11 eV above r²SCAN's, whose gap is 0.08 eV with the supercell's settings. Unless it is said below, a deep level stays put while those edges move, so its depth changes by that edge's shift.", "With r²SCAN, VASP also relaxed the states that are stable or nearly so in a larger supercell, of 140 atoms whose images lie 13.6 Å apart, and corrected them likewise. That changed their energies by −0.04 eV at +1. In that cell they and the perfect crystal were last relaxed with four k-points in place of one, which by itself changed their energies by up to 0.01 eV. The results include those changes, while the structures are the first cell's. Any other charge takes the change of the nearest one that was repeated. Counting from the valence-band top, the first cell alone gave (+1/0) shallow, under 0.01 eV from the conduction-band bottom by a hydrogen-like model.", "The level (+1/0) is shallow: no deeper state of its electron was found by a search that began in PBEsol, and a hydrogen-like model with a calculated band mass of 0.062 free-electron masses binds it by under 0.01 eV.", "By these energies the crystal can't form from N₂ at 1000 K and 1 bar (−1.03 eV for N), so the growth that needs the least of that gas is taken, whether or not it is the best. From its element at 0 K, whatever else that would form, it costs 0.88 eV less.", "The chemical potentials rest on energies at 0 K in r²SCAN, by our DFT code, of the elements, the host and any competing phases, each relaxed within its symmetry and searched for lower magnetic states in small cells. Those phases were picked from lists of known and predicted crystals by earlier calculations and learned potentials' estimates, so one may have been missed. Unmeasured cells that seem to be only the host with a little of the guest weren't counted.", "The potentials depend on a compound of which our lists have no measured structure. If it isn't really so stable, the defect would usually cost less."], "on HSE06": ["Our DFT code then relaxed the perfect cell and two of the defect's structures in HSE06, on the same lattice. The perfect cell's atoms moved by up to 0.01 Å, which gained 0.00 eV, and the defect's structures were given the same moves beforehand. The valence-band top and the gap of 0.68 eV are HSE06's by our DFT code for the crystal's own cell, whose atoms were relaxed likewise, but on a k-mesh and with its symmetry kept. That hardly changed the gap.", "At each structure's end our DFT code searched for a lower electronic state, with the net spin free. The atoms were held in that search, so it can miss a state that is lower only once they have moved. For the states that count it found none more than 0.03 eV lower.", "With r²SCAN, VASP also relaxed the states that are stable or nearly so in a larger supercell, of 140 atoms whose images lie 13.6 Å apart, and corrected them likewise. That changed their energies by −0.04 eV at +1. In that cell they and the perfect crystal were last relaxed with four k-points in place of one, which by itself changed their energies by up to 0.01 eV. HSE06 wasn't run in that cell, and its energies at those charges are given the same changes. Any other charge takes the change of the nearest one that was repeated.", "As the Fermi level rises through the gap, the defect's charge goes from +1 to 0. (+1/0) is shallow: no deeper state of its electron was found, and a hydrogen-like model with a calculated band mass of 0.062 free-electron masses binds it by under 0.01 eV. No negative state was found to be stable in the gap.", "Counting from the valence-band top, the study from r²SCAN's energies, in the same gap, has (+1/0) shallow, under 0.01 eV from the conduction-band bottom by a hydrogen-like model.", "In HSE06 some of the charge is in a band at a charge of 0, so that state is left out.", "The defect's own relaxation in HSE06 gained 0.00 eV at +1.", "These further numbers aren't settled. A state at a charge of 0 isn't counted, since some of the charge is in a band. If it is counted, then by HSE06's own states, at +1 and 0, (+1/0) lies 1.02 eV inside the conduction band. The energy of so spread an electron depends on the cell. At its one k-point, the perfect crystal's lowest empty level lies 1.30 eV above the conduction-band bottom, and the electron gains up to 0.12 eV by exchange with itself.", "A shallow level's depth isn't the hybrid's own, since the model takes the mass and permittivity that the study in r²SCAN used."], "on DD-RSH-CAM": ["Our DFT code then relaxed the perfect cell and two of the defect's structures in DD-RSH-CAM, on the same lattice. The perfect cell's atoms moved by up to 0.01 Å, which gained 0.00 eV, and the defect's structures were given the same moves beforehand. The valence-band top and the gap of 0.68 eV are DD-RSH-CAM's by our DFT code for the crystal's own cell, whose atoms were relaxed likewise, but on a k-mesh and with its symmetry kept. That hardly changed the gap. DD-RSH-CAM's share of exact exchange falls from 100% at short range to 14% at long range, which is the inverse of the crystal's electronic permittivity, and is half way between at 0.4 Å.", "At each structure's end our DFT code searched for a lower electronic state, with the net spin free. The atoms were held in that search, so it can miss a state that is lower only once they have moved. For the states that count it found none more than 0.03 eV lower.", "With r²SCAN, VASP also relaxed the states that are stable or nearly so in a larger supercell, of 140 atoms whose images lie 13.6 Å apart, and corrected them likewise. That changed their energies by −0.04 eV at +1. In that cell they and the perfect crystal were last relaxed with four k-points in place of one, which by itself changed their energies by up to 0.01 eV. DD-RSH-CAM wasn't run in that cell, and its energies at those charges are given the same changes. Any other charge takes the change of the nearest one that was repeated.", "As the Fermi level rises through the gap, the defect's charge goes from +1 to 0. (+1/0) is shallow: no deeper state of its electron was found, and a hydrogen-like model with a calculated band mass of 0.062 free-electron masses binds it by under 0.01 eV. No negative state was found to be stable in the gap.", "Counting from the valence-band top, the study from r²SCAN's energies, in HSE06's gap of 0.7 eV, has (+1/0) shallow, under 0.01 eV from the conduction-band bottom by a hydrogen-like model.", "In DD-RSH-CAM some of the charge is in a band at a charge of 0, so that state is left out.", "The defect's own relaxation in DD-RSH-CAM gained 0.00 eV at +1.", "These further numbers aren't settled. A state at a charge of 0 isn't counted, since some of the charge is in a band. If it is counted, then by DD-RSH-CAM's own states, at +1 and 0, (+1/0) lies 1.05 eV inside the conduction band. The energy of so spread an electron depends on the cell. At its one k-point, the perfect crystal's lowest empty level lies 1.47 eV above the conduction-band bottom, and the electron gains up to 0.24 eV by exchange with itself.", "A shallow level's depth isn't the hybrid's own, since the model takes the mass and permittivity that the study in r²SCAN used."]}, "run_times": ["HSE06 single point, with a search for lower states, in our DFT code (72 atoms): 21 s on one H200.", "HSE06 relaxation, with a search for lower states, in our DFT code (72 atoms): 12 s on one H200.", "HSE06 band edges of the host in our DFT code (4 atoms): 7 s on 16 vCPUs (AMD EPYC).", "HSE06 relaxation of the host's own cell in our DFT code (4 atoms): 11 s on 8 vCPUs (AMD EPYC).", "HSE06 relaxation, with a search for lower states, in our DFT code, 2 runs (73 atoms): 674 to 988 s each on 8 vCPUs (AMD EPYC, Intel Xeon).", "DD-RSH-CAM single point, with a search for lower states, in our DFT code (72 atoms): 27 s on one H200.", "DD-RSH-CAM relaxation, with a search for lower states, in our DFT code (72 atoms): 18 s on one H200.", "DD-RSH-CAM band edges of the host in our DFT code, 2 runs (4 atoms): 10 to 19 s each on 16 vCPUs (AMD EPYC, Intel Xeon).", "DD-RSH-CAM relaxation of the host's own cell in our DFT code (4 atoms): 12 s on 8 vCPUs (AMD EPYC).", "DD-RSH-CAM relaxation, with a search for lower states, in our DFT code, 2 runs (73 atoms): 507 to 718 s each on 8 vCPUs (AMD EPYC).", "HSE06 single point of a reference in our DFT code (1 atoms): 15 s on 8 vCPUs (Intel Xeon).", "r²SCAN single point, with a search for lower states, in our DFT code, 2 runs (72 to 73 atoms): 32 to 48 s each on 8 vCPUs (AMD EPYC).", "r²SCAN single point of a reference in our DFT code (1 atoms): 6 s on 8 vCPUs (Intel Xeon)."]}